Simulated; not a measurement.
{"formula": "La2PdPt3Si4", "space_group": "P-4m2", "property": "optical response and colour of a metal", "method": {"name": "r²SCAN", "program": "dft", "known_error": "In our tests on 21 metals, its reflectance near 633 nm missed the measured one by 4 percentage points in the median, but by 19 to 28 in copper, TiN and AuAl₂, and in an earlier test by 38 in VN."}, "notes": ["The spectrum is that of independent particles, without local fields or spin–orbit coupling. The free electrons' damping isn't calculated, but taken as 0.1 eV. The transitions between bands are smeared by 0.1 eV, and their lifetimes, which would smooth peaks and dips, are left out.", "A reflectance is a flat surface's at normal incidence, and the colour is that of its mirror reflection in daylight. They and ε are means over polarisations. The film is free-standing and has that mean ε, and the sunlight is AM1.5G. The sphere is far smaller than the wavelength, and a value for a range is a mean over photon energy.", "r²SCAN misplaces the f levels of La, so the transitions from or to them are unreliable.", "The lowest plasmon is taken as the first energy at which ε₁ rises through zero with an ε₂ under 2, or under 5 if that zero is sharp. The strongest peak of energy loss can lie far higher. Over 8 eV ε₁ often grazes zero, so the plasmon can be many eV wide, and another zero could have counted. Its energy hasn't been tested against measurement."], "structure": {"cell": {"a": 4.307, "c": 9.862}, "sites": [["La", "2g", 0, 0.5, 0.2558], ["Pd", "1a", 0, 0, 0], ["Pt", "1b", 0.5, 0.5, 0], ["Pt", "2g", 0, 0.5, 0.6197], ["Si", "1c", 0.5, 0.5, 0.5], ["Si", "1d", 0, 0, 0.5], ["Si", "2g", 0, 0.5, 0.8713]], "relaxed_in": "r²SCAN", "starting_structure": "a calculated one from the Alexandria database"}, "values": {"unscreened_plasma_energy_of_free_electrons_eV": 4.36, "least_unscreened_plasma_energy_over_polarisations_eV": 2.39, "polarisation_of_plasmon_and_onset": "across c", "lowest_plasmon_eV": 15.83, "interband_onset_eV": null, "reflectance_percent": {"450 nm": 39, "550 nm": 43, "633 nm": 48, "650 nm": 48}, "permittivity_at_633_nm": {"ε1": -0.94, "ε2": 12}, "interband_ε2": {"0.5 eV": 56, "0.75 eV": 43, "1 eV": 34, "1.25 eV": 21, "1.5 eV": 15, "2 eV": 11, "3 eV": 11, "5 eV": 8.3}, "plasmonic_quality_−ε1/ε2_at_633_nm": 0.08, "colour_CIELAB": {"L*": 72, "a*": 2, "b*": 5, "C*": 5}, "sunlight_absorbed_by_an_opaque_piece_percent": 44, "daylight_through_a_10_nm_film_percent": 38, "width_of_hyperbolic_range_eV": 0.0, "absorption_of_a_small_sphere_in_water_um2_per_um3": {"400 to 700 nm": 20, "700 to 1350 nm": 7.7}, "mean_interband_ε2_from_800_to_2500_nm": 32}, "ground_state": {"method": "r²SCAN", "program": "dft", "energy_above_hull_meV_per_atom": 0, "magnetic_order": "none"}, "notes_on_the_results": {"notes": ["The free electrons' plasma energy is 4.36 eV (5.1 across c and 2.4 along c). The plasmon is given for light polarised across c, where the crystal conducts best. That polarisation's ε₁ first rises through zero at 1.78 eV, but with an ε₂ of 11 that is too damped to count as a plasmon. The lowest zero that is sharp, or has little loss, is the plasmon at 15.83 eV.", "Up to 8 eV, the mean ε₂ of the transitions between bands has a local peak of 11 at 4.5 eV. For light polarised across c, the ε₂ of the transitions between bands is already over 1 at 0.3 eV, the lowest energy that is looked at, so no onset is given. A clear window, in which it stays under 1 just above the plasmon, is looked for only where the plasmon lies under 5 eV.", "At 633 nm, by axis, ε is 1.1 + 12i across c and −5.1 + 11i along c. Depending on the polarisation, it reflects 44% across c and 55% along c, a contrast of 12 points by the unrounded values.", "Between 0.5 and 5 eV, a small sphere of it in water absorbs with its most prominent peak at 3.36 eV, where its cross-section for each volume is 33 μm² per μm³ and ε is 0.04 + 8.0i for the polarisation that absorbs most. By 5 eV that cross-section has risen further, to 53. The sphere's plasmon needs ε₁ near −3.5 and a small ε₂.", "From 5.81 eV to 7.30 eV, ε₁ is negative for one polarisation and positive for another, and that is the widest of several such stretches. But to count as hyperbolic it has to be larger in size than ε₂ in both, and no such range is 0.05 eV wide. Within that stretch it comes nearest at 6.72 eV, where ε is 1.4 + 8.0i across c and −1.1 + 6.7i along c."]}, "run_times": {"this_property": ["r²SCAN single point with independent-particle optics (10 atoms, 294 k-points, 147-point k-mesh for the optics, 156 bands, k·p interpolation between the k-points): 79 s on 4 vCPUs (AMD EPYC)."]}}